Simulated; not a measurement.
{"case": "N in place of Si at the interface of MoSi₂(110) on Si(001)", "method": "The results below are calculated by density functional theory, and not measured. Each follows the name of its functional. The learned potential PET-MAD relaxed 261 starting structures. From its lowest, undistorted sites and displacements of the best, r²SCAN in our DFT code (PAW, 500 eV, Gaussian smearing of 0.1 eV) relaxed 35 to 0.02 eV/Å on a shifted 3×2 k-mesh, and gave the listed sites' values on 6×4. The slab has a dipole correction. Its two ends are held, at the distance that PET-MAD's relaxation or else the clean cell gave, unless r²SCAN's stress across it was over 0.3 GPa and so reset that. HSE06, also in our DFT code, ran on the whole cell at r²SCAN's structures. Its value is its difference from r²SCAN on 2×1, added to r²SCAN's. Taking that on 2×1 with another shift instead moves the energies and shifts that are given by up to 0.11 eV. For 3 of HSE06's sites our DFT code warned that a state with a gap or unpaired electrons might lie lower, which wasn't pursued. Band edges are the bulk crystal's in the same functional, placed in the cell by the potential at its atoms. A site has spin only where a moment is given. Nothing has spin–orbit coupling.", "check_against_measurements": "This method failed its check against measurements: r²SCAN missed 14 segregation and partition energies at silicides and germanides by 0.46 eV (root mean square), against 0.28 eV for guessing zero, though nearly all of those rest on one study each and about half weren't at equilibrium. Its shifts at the lowest site missed 22 measured changes in the effective barrier, mostly at unknown densities of dopant, by 0.26 eV, against 0.29 eV for guessing no change, and had the right sign for only 11 of the 15 that were 0.1 eV or more. No measurement tested the segregation energy from the semiconductor's interior, which site is lowest, the barriers themselves, or any value in HSE06 or at the lower density.", "numerical_checks": "In 24 cases at contacts, r²SCAN single points in VASP came within 0.08 eV of our DFT code's for one segregation energy each and any shift, and a finer k-mesh moved those by up to 0.04 eV. A longer search found no lower site for that energy but for a form of Se in Si that only a dense sheet can take. A slab thinner by a fifth moved four dopants' energies at one contact by up to 0.07 eV from the semiconductor's interior and 0.13 eV from the metal's.", "limits": "This is one ordered interface at 0 K, with one dopant atom in each cell. It has no steps, dislocations, vacancies, clusters or second phases, which can dominate a real sample, and nothing tests whether so much of the dopant would dissolve.", "interface": "Calculated figures here are r²SCAN's, unless another method is named. MoSi₂ (C11b, space group I4/mmm, with a = 3.20 and c = 7.82 Å before straining) is laid with its (110) face on Si(001), and its [1 −1 1] direction along the semiconductor's [1 1 0]. The semiconductor has r²SCAN's own lattice, and the contact is strained to fit it, by +2.3% along that direction and −1.8% across it. This orientation was picked because it fits a small cell, and needn't be the one in which a real film grows. The Si ends in a plane of 6 Si, with 2 bonds between those atoms. The next plane has 2 Si, and the one over it 10 Si and 5 Mo. At the interface, 2 Si lie off the contact's own sites, and are counted with it. The bonds from the semiconductor to the contact, up to 1.2 times the sum of the covalent radii, are 8 Si–Si of 2.41 to 2.62 Å and 6 Si–Mo of 2.50 to 2.71 Å. The slab has 29 Å of the semiconductor under 15 Å of the contact. The contact's far face is held on the strained crystal's sites, and is bare. Hydrogen closes every bond of the semiconductor's far face. The learned potential PET-MAD searched over where each crystal ends and how the two lie, with single atoms of Mo and Si added or removed, and r²SCAN relaxed 10 of its lowest structures. The lowest of those was taken. Short anneals with that potential then found no lower arrangement of the same atoms, and in r²SCAN another is only 0.15 eV higher. The search may have missed a lower structure, and kept only abrupt ones, so any mixing or further reaction of the two crystals is left out. The structure wasn't compared with a measured one.", "definitions": "The segregation energy is that of the cell with N on the lowest site found at the interface, less that with it on the lowest found in one side's interior, both in place of Si. It is negative where the dopant prefers the interface, which reaches from about 3.7 Å under the boundary to 3.2 Å over it. The boundary is the height at which Si, below, meets MoSi₂. The energies in sites count from that lowest site at the interface. Every cell is neutral and has one dopant, so in an interior too the dopants form a sheet. Its carriers can pass to the other side, 1 to 2 nm away, so that reference isn't a bulk crystal's at a set Fermi level. The shift is the doped cell's barrier for electrons less the clean cell's, from the electrostatic potential at the deep atoms of each side, so that it includes any band bending in the first 1 to 2 nm. The barrier for holes changes by as much the other way. A barrier lies between the Fermi level and a band edge of bulk Si, and is negative where the Fermi level is in that band. N was also tried in place of Mo or as an interstitial, with DFT only where the potential put that near the lowest. Sites that replace different atoms are compared at the chemical potentials that the crystals Si and MoSi₂ set.", "warnings": ["HSE06 had a coarse k-mesh here, on which other contacts' shifts were up to about 0.1 eV off.", "There is no value at a lower density, so how far the results are from a lone dopant's is untested.", "Some of these results are doubtful; see the notes after them."], "dopant_density_in_1e14_per_cm2": 1.12, "segregation_energy_eV": {"from the interior of Si": {"r2SCAN": -1.87, "HSE06": null}, "from the interior of MoSi₂": {"r2SCAN": -3.54, "HSE06": -3.85}}, "electron_barrier_shift_eV": {"r2SCAN": -0.01, "HSE06": -0.07}, "lowest_site_at_the_interface": {"relaxed_in": "r2SCAN", "place": "the first atomic layer of MoSi₂", "sort": "in place of Si", "height_over_the_boundary_A": 1.2, "neighbours": "2 Si at 1.73 to 1.75 Å and 2 Mo at 2.44 to 2.45 Å", "replaces_atom": 191, "moved_off_that_site_A": 0.9}, "partition_energy_eV": {"inside MoSi₂ less inside Si": {"r2SCAN": 1.68, "HSE06": null}}, "barriers_eV": {"r2SCAN": {"clean": {"for electrons": 0.61, "for holes": 0.17}, "doped": {"for electrons": 0.6, "for holes": 0.18}}, "HSE06": {"clean": {"for electrons": 0.82, "for holes": 0.33}, "doped": {"for electrons": 0.75, "for holes": 0.4}}}, "over_all_sorts_of_site_in_r2SCAN": {"lowest_sort": {"at the interface": "as an interstitial", "inside Si": "as an interstitial", "inside MoSi₂": "as an interstitial"}, "segregation_energy_eV": {"from the interior of Si": -2.22, "from the interior of MoSi₂": -3.75}, "electron_barrier_shift_eV": 0.02}, "sites": [{"relaxed_in": "r2SCAN", "place": "the interior of Si", "sort": "as an interstitial", "height_over_the_boundary_A": -16.6, "neighbours": "3 Si at 1.72 to 1.77 Å", "largest_move_of_another_atom_A": 0.7, "moment_muB": {"r2SCAN": 0.9}, "counts_as_the_interface": false, "energy_eV": {"r2SCAN": 1.79}, "raises_the_upper_ends_levels_against_the_lowers_by_eV": {"r2SCAN": 0.27}}, {"relaxed_in": "r2SCAN", "place": "the interior of Si", "sort": "in place of Si", "height_over_the_boundary_A": -13.9, "neighbours": "4 Si at 1.97 to 2.08 Å", "replaces_atom": 96, "counts_as_the_interface": false, "energy_eV": {"r2SCAN": 2.01}, "raises_the_upper_ends_levels_against_the_lowers_by_eV": {"r2SCAN": 0.35}}, {"relaxed_in": "r2SCAN", "place": "the interior of Si", "sort": "in place of Si", "height_over_the_boundary_A": -13.6, "neighbours": "3 Si at 1.83 to 1.84 Å", "replaces_atom": 96, "moved_off_that_site_A": 0.5, "moment_muB": {"r2SCAN": 1.0}, "counts_as_the_interface": false, "energy_eV": {"r2SCAN": 1.87, "HSE06": null}}, {"relaxed_in": "r2SCAN", "place": "the seventh atomic layer of Si", "sort": "in place of Si", "height_over_the_boundary_A": -8.1, "neighbours": "3 Si at 1.83 to 1.84 Å", "replaces_atom": 68, "moved_off_that_site_A": 0.5, "moment_muB": {"r2SCAN": 1.0}, "counts_as_the_interface": false, "energy_eV": {"r2SCAN": 1.78}}, {"relaxed_in": "r2SCAN", "place": "the third atomic layer of Si", "sort": "in place of Si", "height_over_the_boundary_A": -3.4, "neighbours": "3 Si at 1.84 to 1.85 Å", "replaces_atom": 124, "moved_off_that_site_A": 0.6, "counts_as_the_interface": true, "energy_eV": {"r2SCAN": 0.4, "HSE06": 0.34}, "electron_barrier_shift_eV": {"r2SCAN": 0.09, "HSE06": 0.06}}, {"relaxed_in": "r2SCAN", "place": "the third atomic layer of Si", "sort": "in place of Si", "height_over_the_boundary_A": -3.1, "neighbours": "4 Si at 1.91 to 1.99 Å", "replaces_atom": 112, "counts_as_the_interface": true, "energy_eV": {"r2SCAN": 0.74}, "electron_barrier_shift_eV": {"r2SCAN": -0.32}}, {"relaxed_in": "r2SCAN", "place": "the second atomic layer of Si", "sort": "in place of Si", "height_over_the_boundary_A": -2.1, "neighbours": "3 Si at 1.81 to 1.83 Å", "replaces_atom": 137, "moved_off_that_site_A": 0.6, "largest_move_of_another_atom_A": 0.9, "counts_as_the_interface": true, "energy_eV": {"r2SCAN": 0.28}, "electron_barrier_shift_eV": {"r2SCAN": 0.05}}, {"relaxed_in": "r2SCAN", "place": "the interface", "sort": "as an interstitial", "height_over_the_boundary_A": -1.7, "neighbours": "3 Si at 1.73 to 1.80 Å", "counts_as_the_interface": true, "energy_eV": {"r2SCAN": -0.37}, "electron_barrier_shift_eV": {"r2SCAN": 0.02}}, {"relaxed_in": "r2SCAN", "place": "the interface", "sort": "as an interstitial", "height_over_the_boundary_A": -1.5, "neighbours": "3 Si at 1.74 to 1.76 Å", "counts_as_the_interface": true, "energy_eV": {"r2SCAN": -0.43, "HSE06": -0.51}, "electron_barrier_shift_eV": {"r2SCAN": 0.02, "HSE06": -0.03}}, {"relaxed_in": "r2SCAN", "place": "the first atomic layer of Si", "sort": "in place of Si", "height_over_the_boundary_A": -1.2, "neighbours": "3 Si at 1.76 to 1.86 Å", "replaces_atom": 126, "moved_off_that_site_A": 0.8, "largest_move_of_another_atom_A": 0.7, "counts_as_the_interface": true, "energy_eV": {"r2SCAN": 0.25}, "electron_barrier_shift_eV": {"r2SCAN": 0.05}}, {"relaxed_in": "r2SCAN", "place": "the first atomic layer of MoSi₂", "sort": "in place of Si", "height_over_the_boundary_A": 1.2, "neighbours": "2 Si at 1.73 to 1.75 Å and 2 Mo at 2.44 to 2.45 Å", "replaces_atom": 191, "moved_off_that_site_A": 0.9, "counts_as_the_interface": true, "energy_eV": {"r2SCAN": 0.0, "HSE06": 0.0}, "electron_barrier_shift_eV": {"r2SCAN": -0.01, "HSE06": -0.07}}, {"relaxed_in": "r2SCAN", "place": "the interior of MoSi₂", "sort": "in place of Si", "height_over_the_boundary_A": 8.8, "neighbours": "1 Si at 1.75 Å and 4 Mo at 2.22 to 2.26 Å", "replaces_atom": 204, "moved_off_that_site_A": 1.1, "counts_as_the_interface": false, "energy_eV": {"r2SCAN": 3.54, "HSE06": 3.85}}, {"relaxed_in": "r2SCAN", "place": "the interior of MoSi₂", "sort": "in place of Mo", "height_over_the_boundary_A": 8.8, "neighbours": "4 Si at 1.73 to 1.93 Å", "replaces_atom": 193, "moved_off_that_site_A": 1.3, "counts_as_the_interface": false, "energy_eV": {"r2SCAN": 3.37}}, {"relaxed_in": "r2SCAN", "place": "the interior of MoSi₂", "sort": "as an interstitial", "height_over_the_boundary_A": 10.2, "neighbours": "3 Si at 1.81 to 1.94 Å and 2 Mo at 2.00 to 2.22 Å", "counts_as_the_interface": false, "energy_eV": {"r2SCAN": 3.33}}], "change_in_an_electrons_potential_energy": {"about": "In r²SCAN, with the dopant on that lowest site: the median over the other atoms in slices of 4 Å, against the deep atoms of Si.", "height_over_the_boundary_A": [-29, -26, -22, -18, -14, -10, -6, -2, 2, 5, 10, 14], "eV": [0.0, 0.0, 0.0, 0.0, 0.0, 0.0, 0.0, 0.03, -0.02, 0.01, 0.01, 0.02]}, "why_null": ["For HSE06's segregation energy from Si, HSE06's partition energy and an energy in sites: the metal took on a moment far from the dopant, which the clean cell wasn't allowed."], "structures": {"about": "Cartesian positions in Å, both relaxed in r²SCAN. The doped one has the lowest site at the interface, and began from PET-MAD's relaxed structure. Atoms count from 1.", "cell": [[-7.6993, 0.0, 0.0], [-3.8496, -11.5489, 0.0], [0.0, 0.0, 58.7172]], "boundary_z": 36.64, "held_atoms": [1, 2, 9, 10, 17, 18, 25, 26, 33, 34, 41, 42, 49, 50, 51, 52, 53, 54, 55, 56, 57, 58, 59, 60, 198, 199, 200, 201, 202, 203, 210, 211, 212, 213, 214, 215, 222, 223, 224, 225, 226, 227, 234, 235, 236, 237, 238, 239, 246, 247, 248, 249, 250, 251], "clean": ["Si -3.856 -9.312 7.873", "Si -5.780 -1.961 9.158", "Si -5.780 -0.032 10.518", "Si -3.855 -3.843 11.878", "Si -3.855 -1.918 13.239", "Si -1.930 -5.771 14.599", "Si -1.930 -3.846 15.961", "Si -7.704 -7.695 17.320", "Si -3.856 -5.462 7.873", "Si -9.630 -9.660 9.159", "Si -9.630 -7.731 10.518", "Si -7.705 -11.543 11.878", "Si -7.705 -9.618 13.238", "Si -1.930 -1.921 14.600", "Si -5.779 -11.545 15.961", "Si -7.704 -3.846 17.322", "Si -7.705 -9.312 7.873", "Si -1.931 -1.961 9.158", "Si -1.931 -0.032 10.518", "Si -7.705 -3.843 11.878", "Si -7.705 -1.918 13.239", "Si -5.780 -5.771 14.599", "Si -5.780 -3.846 15.961", "Si -3.855 -7.696 17.321", "Si -7.705 -5.462 7.873", "Si -5.781 -9.660 9.159", "Si -5.780 -7.731 10.518", "Si -3.855 -11.543 11.878", "Si -3.855 -9.618 13.238", "Si -5.780 -1.921 14.600", "Si -9.629 -11.545 15.961", "Si -3.855 -3.846 17.322", "Si -7.705 -1.613 7.873", "Si -5.780 -5.810 9.159", "Si -5.780 -3.881 10.518", "Si -3.855 -7.693 11.878", "Si -3.855 -5.768 13.238", "Si -9.629 -9.621 14.599", "Si -9.630 -7.696 15.960", "Si -7.704 -11.544 17.322", "Si -3.856 -1.613 7.873", "Si -9.630 -5.810 9.159", "Si -1.930 -3.881 10.518", "Si -7.705 -7.693 11.878", "Si -7.705 -5.768 13.238", "Si -5.780 -9.621 14.599", "Si -5.780 -7.696 15.959", "Si -3.854 -11.544 17.322", "H -3.856 -7.839 7.670", "H -3.856 -9.879 6.500", "H -3.855 -6.029 6.500", "H -3.856 -3.989 7.670", "H -7.705 -7.839 7.670", "H -7.705 -9.879 6.500", "H -7.705 -3.989 7.671", "H -7.705 -6.029 6.500", "H -7.705 -0.140 7.669", "H -7.705 -2.180 6.500", "H -3.856 -0.140 7.670", "H -3.856 -2.179 6.500", "Si -7.704 -5.772 18.683", "Si -5.779 -9.619 20.045", "Si -5.778 -7.695 21.409", "Si -3.854 -11.541 22.764", "Si -3.854 -9.621 24.134", "Si -5.785 -1.925 25.479", "Si -5.780 -0.010 26.845", "Si -3.849 -3.821 28.200", "Si -7.704 -1.921 18.682", "Si -5.779 -5.772 20.044", "Si -5.779 -3.847 21.402", "Si -3.854 -7.694 22.774", "Si -3.852 -5.767 24.134", "Si -9.625 -9.623 25.494", "Si -9.617 -7.693 26.849", "Si -3.863 -0.011 28.216", "Si -3.855 -5.772 18.683", "Si -9.629 -9.618 20.045", "Si -9.629 -7.695 21.410", "Si -7.705 -11.545 22.766", "Si -7.702 -9.623 24.131", "Si -1.932 -1.921 25.478", "Si -1.936 -0.008 26.852", "Si -7.713 -3.837 28.231", "Si -3.854 -1.920 18.682", "Si -1.930 -5.773 20.044", "Si -1.930 -3.847 21.402", "Si -7.702 -7.695 22.771", "Si -7.700 -5.766 24.128", "Si -5.780 -9.624 25.497", "Si -5.778 -7.690 26.848", "Si -0.005 -0.020 28.202", "Si -7.704 -9.618 18.683", "Si -1.929 -1.920 20.044", "Si -5.780 -11.544 21.404", "Si -7.704 -3.845 22.762", "Si -7.707 -1.919 24.118", "Si -5.779 -5.762 25.495", "Si -5.787 -3.834 26.859", "Si -3.848 -7.688 28.197", "Si -3.854 -9.619 18.683", "Si -5.779 -1.920 20.044", "Si -9.629 -11.543 21.404", "Si -3.854 -3.849 22.763", "Si -3.858 -1.925 24.121", "Si -1.922 -5.766 25.491", "Si -1.924 -3.835 26.847", "Si -7.695 -7.692 28.221", "Si -3.836 -1.923 29.603", "Si -1.973 -5.756 30.933", "Si -1.922 -3.853 32.334", "Si -7.795 -7.653 33.459", "Si -7.775 -5.882 34.981", "Si -6.288 -8.710 36.560", "Si -7.705 -9.632 29.564", "Si -1.915 -1.905 30.991", "Si -5.693 -11.505 32.349", "Si -7.692 -3.898 33.704", "Si -7.542 -2.010 35.078", "Si -5.976 -6.318 36.410", "Si -7.694 -1.919 29.611", "Si -5.763 -5.743 30.910", "Si -5.752 -3.871 32.350", "Si -4.010 -7.735 33.654", "Si -3.949 -5.806 35.091", "Si -9.625 -8.876 36.279", "Si -3.852 -9.633 29.526", "Si -5.756 -1.939 30.973", "Si -9.564 -11.528 32.285", "Si -3.821 -3.825 33.734", "Si -3.722 -1.792 35.027", "Si -9.705 -6.485 36.242", "Si -3.859 -5.746 29.537", "Si -9.650 -9.627 30.901", "Si -9.777 -7.708 32.252", "Si -7.647 -11.451 33.667", "Si -7.757 -9.443 34.928", "Si -1.781 -1.751 36.389", "Si -7.719 -5.766 29.590", "Si -5.757 -9.648 30.892", "Si -5.836 -7.704 32.189", "Si -7.574 -0.044 33.706", "Si -3.810 -9.670 35.106", "Si -5.587 -1.819 36.459", "Si -7.582 -3.050 38.649", "Mo -10.034 -7.574 38.612", "Si -8.727 -5.231 38.451", "Si -1.766 -1.847 40.937", "Mo -4.283 -6.435 40.936", "Si -3.026 -4.115 40.914", "Si -3.675 -0.670 43.191", "Mo -6.232 -5.285 43.190", "Si -4.949 -2.950 43.187", "Si -3.536 -5.362 38.739", "Mo -6.191 -9.890 38.767", "Si -4.864 -7.569 38.569", "Si -5.599 -4.145 40.949", "Mo -8.162 -8.740 40.895", "Si -6.857 -6.423 40.871", "Si -7.522 -2.990 43.167", "Mo -10.075 -7.588 43.182", "Si -8.795 -5.267 43.167", "Si -3.630 -9.902 38.716", "Mo -2.417 -2.957 38.682", "Si -1.130 -0.745 38.779", "Si -5.584 -8.735 40.898", "Mo -4.311 -1.810 40.958", "Si -6.887 -11.038 40.931", "Si -7.519 -7.608 43.149", "Mo -6.235 -0.658 43.192", "Si -8.792 -9.876 43.158", "Si -7.470 -7.570 38.577", "Mo -6.272 -0.667 38.702", "Si -8.763 -9.938 38.477", "Si -9.408 -6.447 40.850", "Mo -4.311 -11.044 40.942", "Si -3.007 -8.715 40.914", "Si -3.665 -5.300 43.170", "Mo -6.231 -9.895 43.188", "Si -4.942 -7.570 43.176", "Si -3.705 -0.643 38.687", "Mo -6.192 -5.267 38.728", "Si -5.084 -2.856 38.810", "Si -9.449 -11.054 40.876", "Mo -8.165 -4.115 40.942", "Si -6.892 -1.793 40.904", "Si -3.665 -9.913 43.171", "Mo -2.387 -2.968 43.197", "Si -1.095 -0.643 43.184", "Si -4.937 -10.931 36.826", "Si -4.473 -4.067 36.985", "Si -9.444 -11.068 45.432", "Mo -8.157 -4.126 45.445", "Si -6.870 -1.796 45.433", "Si -3.668 -9.914 47.696", "Mo -2.382 -2.969 47.702", "Si -1.094 -0.642 47.696", "Si -5.594 -8.762 49.956", "Mo -4.307 -1.814 49.956", "Si -6.870 -11.035 49.956", "Si -7.518 -7.607 52.217", "Mo -6.231 -0.659 52.217", "Si -8.794 -9.880 52.217", "Si -1.745 -1.833 45.438", "Mo -4.306 -6.435 45.447", "Si -3.021 -4.109 45.437", "Si -3.670 -0.676 47.697", "Mo -6.232 -5.280 47.701", "Si -4.945 -2.953 47.697", "Si -9.443 -11.072 49.956", "Mo -8.156 -4.124 49.956", "Si -6.870 -1.796 49.956", "Si -3.668 -9.917 52.217", "Mo -2.382 -2.969 52.217", "Si -1.095 -0.641 52.217", "Si -9.442 -6.452 45.432", "Mo -4.308 -11.051 45.446", "Si -3.017 -8.724 45.429", "Si -3.669 -5.297 47.697", "Mo -6.232 -9.898 47.702", "Si -4.944 -7.572 47.696", "Si -5.594 -4.143 49.956", "Mo -8.156 -8.744 49.956", "Si -6.870 -6.415 49.956", "Si -7.518 -2.988 52.217", "Mo -10.081 -7.589 52.217", "Si -8.794 -5.261 52.217", "Si -5.596 -4.145 45.436", "Mo -8.155 -8.744 45.442", "Si -6.871 -6.419 45.432", "Si -7.519 -2.987 47.696", "Mo -10.081 -7.589 47.701", "Si -8.794 -5.263 47.695", "Si -1.744 -1.833 49.956", "Mo -4.307 -6.434 49.956", "Si -3.020 -4.106 49.956", "Si -3.668 -0.678 52.217", "Mo -6.231 -5.279 52.217", "Si -4.944 -2.951 52.217", "Si -5.593 -8.759 45.435", "Mo -4.308 -1.815 45.451", "Si -6.869 -11.033 45.438", "Si -7.519 -7.606 47.695", "Mo -6.232 -0.659 47.701", "Si -8.794 -9.881 47.695", "Si -9.443 -6.452 49.956", "Mo -4.307 -11.053 49.956", "Si -3.020 -8.725 49.956", "Si -3.668 -5.297 52.217", "Mo -6.231 -9.899 52.217", "Si -4.944 -7.570 52.217"], "doped": ["Si -3.856 -9.312 7.875", "Si -5.780 -1.961 9.160", "Si -5.790 -0.032 10.521", "Si -3.867 -3.847 11.883", "Si -3.875 -1.923 13.245", "Si -1.953 -5.777 14.607", "Si -1.960 -3.853 15.969", "Si -7.737 -7.704 17.330", "Si -3.856 -5.462 7.875", "Si -9.630 -9.660 9.160", "Si -9.639 -7.732 10.521", "Si -7.717 -11.546 11.882", "Si -7.725 -9.622 13.244", "Si -1.953 -1.927 14.608", "Si -5.810 -11.552 15.969", "Si -7.737 -3.855 17.332", "Si -7.705 -9.312 7.875", "Si -1.931 -1.961 9.160", "Si -1.940 -0.032 10.521", "Si -7.717 -3.847 11.883", "Si -7.725 -1.922 13.245", "Si -5.802 -5.777 14.607", "Si -5.810 -3.853 15.969", "Si -3.888 -7.705 17.331", "Si -7.705 -5.462 7.875", "Si -5.781 -9.660 9.160", "Si -5.790 -7.732 10.521", "Si -3.868 -11.546 11.882", "Si -3.875 -9.622 13.244", "Si -5.802 -1.927 14.608", "Si -9.659 -11.552 15.969", "Si -3.887 -3.855 17.333", "Si -7.705 -1.613 7.875", "Si -5.780 -5.810 9.161", "Si -5.790 -3.881 10.522", "Si -3.867 -7.697 11.882", "Si -3.875 -5.772 13.244", "Si -9.652 -9.627 14.606", "Si -9.660 -7.703 15.968", "Si -7.737 -11.553 17.332", "Si -3.856 -1.613 7.875", "Si -9.630 -5.810 9.161", "Si -1.940 -3.881 10.522", "Si -7.717 -7.696 11.882", "Si -7.725 -5.772 13.244", "Si -5.802 -9.627 14.606", "Si -5.810 -7.703 15.968", "Si -3.887 -11.553 17.332", "H -3.856 -7.839 7.672", "H -3.856 -9.879 6.502", "H -3.855 -6.029 6.502", "H -3.856 -3.989 7.672", "H -7.705 -7.839 7.672", "H -7.705 -9.879 6.502", "H -7.705 -3.989 7.672", "H -7.705 -6.029 6.502", "H -7.705 -0.140 7.671", "H -7.705 -2.180 6.502", "H -3.856 -0.140 7.672", "H -3.856 -2.179 6.502", "Si -7.745 -5.782 18.694", "Si -5.822 -9.631 20.057", "Si -5.829 -7.708 21.423", "Si -3.908 -11.555 22.780", "Si -3.916 -9.635 24.151", "Si -5.849 -1.943 25.496", "Si -5.854 -0.030 26.864", "Si -3.918 -3.844 28.216", "Si -7.744 -1.930 18.694", "Si -5.822 -5.785 20.056", "Si -5.830 -3.860 21.416", "Si -3.908 -7.708 22.789", "Si -3.913 -5.781 24.149", "Si -9.691 -9.642 25.514", "Si -9.693 -7.711 26.870", "Si -3.935 -0.032 28.230", "Si -3.895 -5.782 18.694", "Si -9.672 -9.629 20.058", "Si -9.679 -7.707 21.424", "Si -7.758 -11.560 22.781", "Si -7.765 -9.639 24.149", "Si -1.994 -1.938 25.494", "Si -2.006 -0.027 26.868", "Si -7.785 -3.856 28.254", "Si -3.895 -1.930 18.694", "Si -1.973 -5.785 20.056", "Si -1.980 -3.860 21.415", "Si -7.755 -7.711 22.787", "Si -7.761 -5.783 24.145", "Si -5.844 -9.639 25.515", "Si -5.850 -7.706 26.870", "Si -0.081 -0.044 28.225", "Si -7.745 -9.628 18.694", "Si -1.972 -1.932 20.056", "Si -5.831 -11.556 21.418", "Si -7.758 -3.861 22.777", "Si -7.767 -1.935 24.133", "Si -5.841 -5.778 25.513", "Si -5.858 -3.852 26.879", "Si -3.924 -7.712 28.224", "Si -3.895 -9.629 18.695", "Si -5.822 -1.932 20.057", "Si -9.680 -11.555 21.418", "Si -3.907 -3.863 22.777", "Si -3.919 -1.941 24.137", "Si -1.986 -5.785 25.509", "Si -1.991 -3.854 26.863", "Si -7.773 -7.704 28.240", "Si -3.913 -1.945 29.615", "Si -2.061 -5.775 30.966", "Si -2.042 -3.873 32.381", "Si -7.868 -7.669 33.481", "Si -7.864 -5.889 35.002", "Si -6.407 -8.592 36.615", "Si -7.787 -9.649 29.573", "Si -2.009 -1.933 31.022", "Si -5.805 -11.527 32.374", "Si -7.790 -3.918 33.713", "Si -7.708 -1.992 35.038", "Si -6.019 -6.238 36.391", "Si -7.779 -1.941 29.641", "Si -5.846 -5.768 30.930", "Si -5.849 -3.892 32.365", "Si -4.081 -7.766 33.678", "Si -4.056 -5.873 35.087", "Si -9.698 -8.884 36.297", "Si -3.936 -9.662 29.555", "Si -5.831 -1.963 30.987", "Si -9.628 -11.553 32.296", "Si -3.954 -3.878 33.790", "Si -3.893 -1.874 35.107", "Si -9.805 -6.503 36.227", "Si -3.939 -5.766 29.560", "Si -9.723 -9.648 30.916", "Si -9.851 -7.736 32.273", "Si -7.747 -11.498 33.738", "Si -7.818 -9.448 34.969", "Si -1.901 -1.751 36.409", "Si -7.805 -5.781 29.617", "Si -5.855 -9.669 30.915", "Si -5.910 -7.727 32.211", "Si -7.658 -0.045 33.676", "Si -3.865 -9.710 35.109", "Si -5.830 -1.446 36.383", "Si -7.550 -3.044 38.648", "Mo -10.063 -7.560 38.611", "Si -8.712 -5.216 38.500", "Si -1.738 -1.836 40.922", "Mo -4.269 -6.424 40.920", "Si -3.000 -4.118 40.924", "Si -3.660 -0.674 43.186", "Mo -6.217 -5.285 43.191", "Si -4.935 -2.952 43.182", "Si -3.460 -5.340 38.714", "Mo -6.192 -9.894 38.776", "Si -4.890 -7.547 38.544", "Si -5.584 -4.128 40.937", "Mo -8.153 -8.733 40.894", "Si -6.847 -6.414 40.866", "Si -7.509 -2.991 43.174", "Mo -10.067 -7.589 43.178", "Si -8.782 -5.264 43.167", "Si -3.649 -9.915 38.683", "Mo -2.338 -2.934 38.745", "Si -1.065 -0.720 38.728", "Si -5.573 -8.726 40.902", "Mo -4.308 -1.820 40.933", "Si -6.867 -11.038 40.933", "Si -7.508 -7.606 43.149", "Mo -6.218 -0.657 43.189", "Si -8.780 -9.873 43.158", "Si -7.506 -7.536 38.578", "Mo -6.212 -0.671 38.674", "Si -8.756 -9.922 38.514", "Si -9.403 -6.448 40.863", "Mo -4.282 -11.053 40.930", "Si -3.005 -8.712 40.896", "Si -3.657 -5.300 43.162", "Mo -6.217 -9.895 43.179", "Si -4.931 -7.565 43.173", "Si -3.649 -0.642 38.720", "Mo -6.207 -5.257 38.756", "Si -5.091 -2.875 38.729", "Si -9.426 -11.055 40.891", "Mo -8.146 -4.112 40.951", "Si -6.872 -1.805 40.924", "Si -3.652 -9.913 43.166", "Mo -2.377 -2.963 43.194", "Si -1.081 -0.643 43.182", "Si -5.207 -10.858 36.724", "N -4.271 -4.087 37.809", "Si -9.435 -11.068 45.433", "Mo -8.149 -4.125 45.443", "Si -6.861 -1.795 45.434", "Si -3.664 -9.914 47.696", "Mo -2.378 -2.969 47.701", "Si -1.090 -0.641 47.696", "Si -5.594 -8.762 49.956", "Mo -4.307 -1.814 49.956", "Si -6.870 -11.035 49.956", "Si -7.518 -7.607 52.217", "Mo -6.231 -0.659 52.217", "Si -8.794 -9.880 52.217", "Si -1.737 -1.832 45.438", "Mo -4.297 -6.435 45.445", "Si -3.013 -4.109 45.435", "Si -3.665 -0.675 47.697", "Mo -6.228 -5.280 47.700", "Si -4.941 -2.953 47.697", "Si -9.443 -11.072 49.956", "Mo -8.156 -4.124 49.956", "Si -6.870 -1.796 49.956", "Si -3.668 -9.917 52.217", "Mo -2.382 -2.969 52.217", "Si -1.095 -0.641 52.217", "Si -9.435 -6.452 45.431", "Mo -4.299 -11.050 45.443", "Si -3.010 -8.723 45.428", "Si -3.665 -5.297 47.696", "Mo -6.227 -9.897 47.700", "Si -4.940 -7.571 47.695", "Si -5.594 -4.143 49.956", "Mo -8.156 -8.744 49.956", "Si -6.870 -6.415 49.956", "Si -7.518 -2.988 52.217", "Mo -10.081 -7.589 52.217", "Si -8.794 -5.260 52.217", "Si -5.587 -4.145 45.435", "Mo -8.147 -8.744 45.439", "Si -6.863 -6.418 45.431", "Si -7.515 -2.986 47.696", "Mo -10.076 -7.589 47.700", "Si -8.790 -5.262 47.695", "Si -1.744 -1.833 49.956", "Mo -4.307 -6.434 49.956", "Si -3.020 -4.106 49.956", "Si -3.668 -0.678 52.217", "Mo -6.231 -5.279 52.217", "Si -4.944 -2.951 52.217", "Si -5.584 -8.758 45.434", "Mo -4.300 -1.813 45.449", "Si -6.861 -11.033 45.436", "Si -7.514 -7.606 47.695", "Mo -6.228 -0.658 47.700", "Si -8.789 -9.880 47.695", "Si -9.443 -6.452 49.956", "Mo -4.307 -11.053 49.956", "Si -3.020 -8.725 49.956", "Si -3.668 -5.297 52.217", "Mo -6.231 -9.898 52.217", "Si -4.944 -7.570 52.217"]}, "notes_on_the_results": {"warnings": ["At the interface r²SCAN puts N 0.43 eV lower as an interstitial, so the main values aren't those of its lowest site.", "Inside MoSi₂, r²SCAN puts N 0.22 eV lower as an interstitial, so the main value from there isn't counted from its lowest site."]}, "run_times": ["r²SCAN relaxation in our DFT code, 47 runs (251 to 252 atoms): 332 to 912 s each on 16 vCPUs (AMD EPYC).", "search of the dopant's sites with the learned potential PET-MAD (251 atoms): 1,150 s on 16 vCPUs (Intel Xeon).", "r²SCAN single point in our DFT code, 20 runs (2 to 252 atoms): 3 to 489 s each on 16 vCPUs (AMD EPYC).", "r²SCAN single point in our DFT code, 13 runs (251 to 252 atoms): 266 to 470 s each on 32 vCPUs (AMD EPYC).", "r²SCAN relaxation in our DFT code, 4 runs (251 to 252 atoms): 506 to 588 s each on 32 vCPUs (AMD EPYC).", "run in our DFT code that needed a larger machine, 4 runs (251 to 252 atoms): 432 to 1,220 s each on 60 vCPUs (Intel Xeon).", "r²SCAN single point in our DFT code, 4 runs (251 to 252 atoms): 490 to 1,148 s each on 60 vCPUs (AMD EPYC, Intel Xeon).", "run in our DFT code that needed a larger machine (251 atoms): 629 s on 16 vCPUs (AMD EPYC).", "HSE06 single point in our DFT code, 12 runs (251 to 252 atoms): 133 to 462 s each on 32 vCPUs (AMD EPYC).", "run in our DFT code that needed a larger machine (251 atoms): 645 s on 32 vCPUs (AMD EPYC).", "HSE06 single point in our DFT code (251 atoms): 472 s on 60 vCPUs (Intel Xeon).", "HSE06 single point in our DFT code (2 atoms): 7 s on 16 vCPUs (AMD EPYC).", "r²SCAN band edges of a bulk crystal in our DFT code, 2 runs (2 atoms): 5 s each on 16 vCPUs (AMD EPYC).", "HSE06 band edges of a bulk crystal in our DFT code (2 atoms): 7 s on 16 vCPUs (AMD EPYC)."]}